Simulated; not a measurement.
{"formula": "Ba4TeSe3", "space_group": "Pmmm", "property": "band gap", "method": {"name": "HSE06, without phonons or spin–orbit coupling, but for the values that name the coupling", "program": "dft", "known_error": "In our tests on 150 semiconductors to which it gave 1 to 4 eV, HSE06 missed the measured gap by 0.3 eV on average, and was up to about 1 eV too narrow in ionic ones."}, "notes": ["The change that spin–orbit coupling makes to the gap is from HSE06 made self-consistent with it.", "In our tests on 16 gaps under 4 eV, HSE06 with the coupling was 0.2 eV narrower than measured on average, and it can be 1 eV narrower in an ionic crystal.", "Coordinates of k are in the reciprocal axes of the conventional cell."], "values": {"band_gap_eV": 2.55, "gap_type": "direct", "valence_top_at": "Γ", "conduction_bottom_at": "Γ", "least_direct_gap_eV": 2.55, "band_gap_with_spin_orbit_eV": 2.35, "least_direct_gap_with_spin_orbit_eV": 2.35}, "structure": {"cell": {"a": 4.738, "b": 6.729, "c": 9.503}, "sites": [["Ba", "1a", 0, 0, 0], ["Ba", "1c", 0, 0, 0.5], ["Ba", "2t", 0.5, 0.5, 0.2625], ["Te", "1e", 0, 0.5, 0], ["Se", "1g", 0, 0.5, 0.5], ["Se", "2s", 0.5, 0, 0.253]], "relaxed_in": "r²SCAN+rVV10", "starting_structure": "a calculated one from the Open Quantum Materials Database"}, "ground_state": {"method": "r²SCAN+rVV10", "program": "dft", "energy_above_hull_meV_per_atom": 19, "band_gap_eV": 2.1, "band_gap_with_spin_orbit_eV": 1.92, "magnetic_order": "none"}, "notes_on_the_results": {"notes": ["The conduction bands are as low at the zone-boundary point k = (0.5, 0, 0), to within 0.01 eV."]}, "run_times": {"this_property": ["HSE06 single point with band energies, 2 runs (8 atoms, bands at 1 k-point): 15 s (18 k-points) and 20 s (32 k-points) on 16 vCPUs (AMD EPYC).", "HSE06+SOC single point with band energies (8 atoms, 18 k-points, bands at 1 k-point): 59 s on 16 vCPUs (AMD EPYC).", "Together these used 25 vCPU-minutes."]}}